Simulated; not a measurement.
{"formula": "AlPO4", "space_group": "C222_1", "property": "Seebeck coefficient against doping and temperature", "of": {"carriers": "holes"}, "method": {"name": "Boltzmann equation at a constant relaxation time, on HSE06's bands with spin–orbit coupling, as our own script fitted them to its levels and r²SCAN's", "program": "The DFT code and BoltzTraP2 26.3.1", "known_error": "In our only tests with gaps over 1 eV in r²SCAN, on three oxides and TiCoSb, whose gaps reach 2.2 eV, it fell short of all 14 measured coefficients, typically by a third."}, "notes": ["BoltzTraP2 interpolated the bands from 153 k-points that symmetry leaves distinct, and misses further points near the edges by about 1 meV.", "Each mass is that of one parabolic band with as many holes and the same conductivity or Seebeck coefficient.", "The values without an axis are for grains of all orientations side by side.", "While one sign of carrier conducts, the coefficient depends on how the relaxation time changes with energy, and not on its length. The second set of values has scattering in proportion to the density of states, which in doped crystals missed measurements by more, nearly always falling short, and sometimes had the wrong sign.", "Doping only moves the Fermi level in the static crystal's bands, which is crude at 10²¹ per cm³. Phonon drag and polarons are left out, and whether the crystal can be so doped or so heated isn't calculated.", "The remaining notes are on the crystal's structure and ground state.", "The gap in r²SCAN is typically 20 to 30% too narrow, by our tests."], "caution": "Some of these results are doubtful; see the notes after them.", "values": {"net_doping_per_cm3": [1e+18, 1e+19, 1e+20, 1e+21], "seebeck_coefficient_microvolt_per_K": {"300 K": [629, 432, 246, 130], "600 K": [776, 578, 383, 207], "900 K": [831, 633, 435, 243]}, "seebeck_coefficient_with_scattering_by_density_of_states_microvolt_per_K": {"300 K": [542, 345, 158, 27], "600 K": [662, 464, 270, 104], "900 K": [738, 540, 343, 161]}, "seebeck_coefficient_by_axis_microvolt_per_K": {"a": {"300 K": [624, 427, 239, 110], "600 K": [755, 557, 362, 186], "900 K": [814, 615, 418, 227]}, "b": {"300 K": [624, 427, 240, 118], "600 K": [761, 563, 368, 192], "900 K": [818, 619, 422, 230]}, "c": {"300 K": [638, 441, 257, 150], "600 K": [798, 600, 404, 226], "900 K": [848, 649, 452, 257]}}, "conductivity_over_relaxation_time_1e18_per_ohm_m_s": {"300 K": [0.0094, 0.094, 0.9, 7.3], "600 K": [0.007, 0.07, 0.69, 6.3], "900 K": [0.0056, 0.056, 0.56, 5.3]}, "conductivity_over_relaxation_time_by_axis_1e18_per_ohm_m_s": {"a": {"300 K": [0.0089, 0.089, 0.85, 6.4], "600 K": [0.006, 0.059, 0.58, 5.0], "900 K": [0.0043, 0.043, 0.43, 3.9]}, "b": {"300 K": [0.0084, 0.084, 0.8, 6.1], "600 K": [0.0058, 0.058, 0.57, 5.0], "900 K": [0.0043, 0.043, 0.42, 3.9]}, "c": {"300 K": [0.011, 0.11, 1.1, 9.4], "600 K": [0.0094, 0.094, 0.94, 9.0], "900 K": [0.0082, 0.082, 0.82, 8.0]}}, "fermi_level_below_the_valence_band_top_eV": {"300 K": [-0.12, -0.06, 0.0, 0.1], "600 K": [-0.32, -0.2, -0.08, 0.06], "900 K": [-0.55, -0.37, -0.19, 0.0]}, "conductivity_mass_in_electron_masses": {"300 K": [3.0, 3.0, 3.1, 3.9], "600 K": [4.0, 4.0, 4.1, 4.4], "900 K": [5.0, 5.0, 5.1, 5.4]}, "seebeck_mass_in_electron_masses": {"300 K": [2.9, 2.9, 3.1, 5.0], "600 K": [4.5, 4.5, 4.5, 5.1], "900 K": [4.6, 4.6, 4.6, 4.6]}, "highest_power_factor_over_relaxation_time_1e10_W_per_m_K2_s": {"300 K": 12, "600 K": 27, "900 K": 31}, "doping_at_that_power_factor_per_cm3": {"300 K": 1e+21, "600 K": 1e+21, "900 K": 1e+21}, "seebeck_coefficient_at_that_power_factor_microvolt_per_K": {"300 K": 130, "600 K": 207, "900 K": 243}, "gap_of_these_bands_eV": 7.46}, "structure": {"cell": {"a": 7.096, "b": 7.111, "c": 6.996}, "sites": [["Al", "4a", 0.1974, 0, 0], ["P", "4b", 0, 0.3043, 0.25], ["O", "8c", 0.0541, 0.1828, 0.0784], ["O", "8c", 0.1662, 0.4286, 0.3067]], "relaxed_in": "r²SCAN", "starting_structure": "a calculated one from the Materials Project"}, "ground_state": {"method": "r²SCAN", "program": "dft", "energy_above_hull_meV_per_atom": 8, "magnetic_order": "none"}, "notes_on_the_results": {"notes": ["The bands are r²SCAN's, corrected by a fit to HSE06's own levels at 60 k-points. Near the edges the fit misses a point that is left out of it by about 1 meV, on average.", "The bands have a gap of 7.46 eV, against a gap of 6.31 eV in r²SCAN with spin–orbit coupling.", "Within 0.3 eV of their top, the valence bands have maxima at Γ (one valley), at the zone-boundary point k = (0.5, 0.5, 0.5) (2 valleys, 0.17 eV lower) and at Γ (one valley, 0.28 eV lower). Here k is in the reciprocal axes of the conventional cell. Valleys with a barrier of under 15 meV between them count as one.", "The highest power factor is sought among the dopings of 10¹⁷ to 10²¹ per cm³ that give the coefficient the carriers' own sign, and leave the Fermi level within 0.5 eV of the gap. At 300, 600 and 900 K it is still rising at one of those limits.", "The remaining notes are on the crystal's structure and ground state.", "The crystal lies 8 meV per atom above another structure of this formula, a measured one (COD 9010367) in space group P3_121."]}, "run_times": {"this_property": ["r²SCAN+SOC single point with band energies, 5 runs (12 atoms, 72 k-points): from 9 s (bands at 7 k-points) to 43 s (bands at 50 k-points) on 16 vCPUs (Intel Xeon), summing to 1.8 min.", "Gaussian-process model of a hybrid's correction to the bands, 3 runs: 1 to 2 s each on 4 vCPUs (AMD EPYC), summing to 5 s.", "HSE06+SOC single point with band energies, 2 runs (12 atoms, 32 k-points, light settings): 2.0 min (bands at 20 k-points) and 3.2 min (bands at 28 k-points) on 16 vCPUs (Intel Xeon).", "BoltzTraP2, band interpolation and Boltzmann transport (12 atoms, 14 bands, 153 irreducible k-points): 5 s on 4 vCPUs (AMD EPYC).", "BoltzTraP2, band interpolation and search for valleys (12 atoms, 14 bands, 153 irreducible k-points): 3 s on 4 vCPUs (AMD EPYC).", "Together these used 1.9 vCPU-hours."]}}